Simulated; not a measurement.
{"film": "amorphous Al₃O₃N", "guest": "Li", "method": "Plane-wave PAW DFT in our DFT code, at Γ, in fixed periodic cells with one added atom of the guest. Many starts were proposed by a learned potential, and r²SCAN found every structure here, with a cutoff of 330 eV, coarse grids and a held total spin. Energies are single points at those structures, with a free spin and the program's search for lower electronic states, in r²SCAN, r²SCAN+rVV10 and PBEsol at 570 eV, and in HSE06 and DD-PBE0 at 510 eV. (The cutoffs are smooth, and the program's warnings quote their upper ends, 10% higher.) Another method may prefer another site, spin or path than r²SCAN's. DD-PBE0 is PBE0 with 1/ε∞ of exact exchange, here 0.31. A full shell with a wide gap was tested for a magnetic state only in r²SCAN. There is no spin–orbit coupling, and no thermal or zero-point term. A cell's highest filled and lowest empty Kohn–Sham levels are given where they lie at the guest, shifted for its images, which can put them outside the gap.", "cells": "The film is modelled by 6 periodic cells, with no surface, which were chosen from 12 for a low energy and a wide gap. First the learned potential PET-MAD-S 1.6 quenched them from the melt at a median rate of about 60 K/ps, with springs to keep hot anions from pairing. r²SCAN, in an earlier build of our DFT code, then aged each by keeping whichever of over 100 local disturbances lowered it, and r²SCAN+rVV10 relaxed it to zero stress. This record uses 2 of them.", "check_against_measurements": "We found no measured energy of solution or charge level to check these against. Ten ions' bonds in silica, two silicate glasses and As₂Se₃ were a mean of 3.7% from those in X-ray absorption, and mostly too long, which missed our mark of 3%. The measured ions have compensating charges nearby, which these lack, and six are in a glass of another composition.", "known_errors": "Cells scatter by a median 0.14 eV, and in 10 trials another seed's first search moved the stablest energy by a mean of 0.15 eV (each about 6% of a typical one), and at worst by 0.65 eV. In cells four times as large, 9 energies at charge +1 moved by a mean of 0.02 eV (about 1%), 16 at +2 by 0.10 eV (2%), and 10 at higher charges by 0.25 eV (5%), and at worst by 0.53 eV. About a tenth of charged sites have a potential that is centred away from the guest, and can be further off. VASP's r²SCAN, at the same structures, differed from 21 energies of solution by a mean of 0.04 eV (1.5%). A search twice as hard found a site over 0.1 eV lower for 16 of 81 charges, and ended that much higher for 3. Real films have rarer and deeper sites, and other defects, than a few small cells do, and their density may differ.", "film_alone": {"atoms_in_a_cell": {"Al": 48, "N": 16, "O": 48}, "density_g_per_cm3": 3.19, "r²SCAN_permittivity_at_Γ_as_a_median_of_three_cells": {"static": 8.93, "optical": 3.19}, "gap_at_Γ_eV": {"r²SCAN": 3.8, "r²SCAN+rVV10": 3.74, "PBEsol": 3.14, "HSE06": 4.7, "DD-PBE0": 5.99}}, "definitions": "An energy of solution is that of moving one atom from its own crystal (bcc Li, relaxed in each semilocal method on a dense mesh), or from the vacuum, to the lowest site found in a cell. Any electrons go to or from the middle of that method's gap. A real contact sets another Fermi level, and each eV higher adds the charge × 1 eV, so a negative energy needn't mean that the metal dissolves. A charge is the whole cell's, and needn't be the guest's oxidation state. Its images are corrected by Kumagai and Oba's scheme. Charges from 0 to +1 were tried. A learned potential relaxed over 100 starts in a cell, in its voids and its bonds, and at each charge r²SCAN relaxed the lowest few and some others. The guest replaces no atom, so a slow reaction with the film could end lower. A charge has values only if r²SCAN leaves no loose electron, hole or spin in the film in at least half of the cells, though the film's own bonds may take up or give a pair of electrons. A level under 0 or over the gap lies in a band. Two of the film's atoms count as bonded up to 0.33 Å over their covalent radii's sum, unless both are Si, Ge, B or P and they share two or more N, O or C neighbours. A bond is listed as broken or made only if their distance also changes by over 0.5 Å, and a metal's contacts with metals, Si or Ge aren't listed.", "stablest_charge_at_mid-gap": {"r²SCAN": "+1", "r²SCAN+rVV10": "+1", "PBEsol": "+1", "HSE06": "+1", "DD-PBE0": "+1"}, "its_mean_energy_of_solution_eV": {"from_its_crystal": {"r²SCAN": -1.72, "r²SCAN+rVV10": -1.81, "PBEsol": -1.82}, "from_the_free_atom": {"r²SCAN": -3.29, "r²SCAN+rVV10": -3.43, "PBEsol": -3.5, "HSE06": -3.46, "DD-PBE0": -3.55}}, "references'_moments_μB": {"the_free_atom": 1.0}, "methods_agree_on": {"the_sign_from_its_crystal": true, "the_sign_from_the_free_atom": true}, "by_charge": {"+1": {"mean_from_its_crystal_eV": {"r²SCAN": -1.72, "r²SCAN+rVV10": -1.81, "PBEsol": -1.82}, "mean_from_the_free_atom_eV": {"r²SCAN": -3.29, "r²SCAN+rVV10": -3.43, "PBEsol": -3.5, "HSE06": -3.46, "DD-PBE0": -3.55}, "r²SCAN_lowest_sites": {"cell 1": {"from_its_crystal_eV": -1.7, "charge_correction_in_that_eV": 0.19, "film's_bonds_changed": {"broken": {"Al–O": 1}}, "neighbours_Å": "O 1.84, O 2.00, N 2.07, O 2.07", "guest's_Bader_charge_e": 0.89, "cell's_moment_μB": 0, "atoms_within_3.6_Å_of_the_guest_xyz": "O -0.34 -0.87 -1.58; O -1.33 0.73 1.30; N 1.37 1.48 0.45; O 0.14 -1.47 1.45; Al -1.65 -1.10 1.63; Al 0.10 1.67 2.04; Al 2.24 1.11 -1.22; Al -1.86 -1.77 -1.59; N -2.67 -1.61 0.09; Al 0.89 -1.20 -2.76; O 2.30 -0.39 -2.14; Al 1.53 -1.16 2.71; Al 0.84 -3.07 1.06; O 0.49 0.41 3.35; Al 1.24 3.18 -0.35; Al -2.90 1.62 1.29"}, "cell 2": {"from_its_crystal_eV": -1.74, "charge_correction_in_that_eV": 0.21, "film's_bonds_changed": "none", "neighbours_Å": "O 1.96, O 2.07, O 2.29, N 2.43, O 2.46", "guest's_Bader_charge_e": 0.9, "cell's_moment_μB": 0, "atoms_within_3.6_Å_of_the_guest_xyz": "O 0.43 -1.25 1.44; O -1.88 -0.82 0.25; O -0.46 1.72 1.44; N 0.78 0.73 -2.18; O 1.95 1.49 -0.01; Al -1.24 -1.15 1.93; Al -0.69 1.82 -2.00; Al 0.80 2.68 0.63; Al 1.94 -1.97 0.96; Al 1.91 -0.70 -2.13; N 1.82 -2.23 -0.99; O -2.14 0.79 -2.12; N -0.53 3.09 -0.68; O 1.80 1.17 2.45; Al -1.77 2.65 0.70; Al -2.28 -2.34 -0.63; Al 3.03 0.87 1.21; O -1.38 0.17 3.11; Al 0.07 1.30 3.16; Al 2.35 1.82 -1.78; Al -3.42 0.18 -0.96"}}}}, "charges_with_no_value": {"0": "In r²SCAN an electron lies in the film, away from the guest, in most or all of the cells."}, "run_times": ["the guest's starting places, by geometry alone, 2 runs: 12 to 13 s each on 4 vCPUs (Intel Xeon).", "relaxations with a learned potential, and not DFT, 8 runs (113 atoms): 7 to 20 s each on one shared H100.", "relaxations at each charge, in r²SCAN at the searches' cutoff, in our DFT code, 2 runs (113 atoms): 217 to 250 s each on 8 vCPUs (AMD EPYC, AMD EPYC 9755).", "single points in r²SCAN, then r²SCAN+rVV10, then PBEsol, with the search for lower states, in our DFT code, 4 runs (112 to 113 atoms): 37 to 167 s each on 8 vCPUs (AMD EPYC, Intel Xeon).", "single points in HSE06, then DD-PBE0, with the search for lower states, in our DFT code, 2 runs (112 atoms): 12 to 13 s each on one H200.", "single points in HSE06, then DD-PBE0, with the search for lower states, in our DFT code, 2 runs (113 atoms): 97 to 213 s each on 16 vCPUs (Intel Xeon).", "relaxations of the film with the guest taken out, in r²SCAN at the searches' cutoff, in our DFT code, 2 runs (112 atoms): 124 to 194 s each on 4 vCPUs (Intel Xeon).", "the free atom in r²SCAN, in our DFT code (1 atoms): 29 s on 8 vCPUs (AMD EPYC).", "the free atom in r²SCAN+rVV10, in our DFT code (1 atoms): 35 s on 8 vCPUs (AMD EPYC).", "the free atom in PBEsol, in our DFT code (1 atoms): 17 s on 8 vCPUs (AMD EPYC).", "the free atom in HSE06, in our DFT code (1 atoms): 22 s on 8 vCPUs (AMD EPYC).", "the free atom in DD-PBE0, in our DFT code (1 atoms): 28 s on 8 vCPUs (AMD EPYC).", "the guest's own crystal, relaxed in r²SCAN, in our DFT code (1 atoms): 8 s on 8 vCPUs (AMD EPYC).", "the guest's own crystal, relaxed in r²SCAN+rVV10, in our DFT code (1 atoms): 10 s on 8 vCPUs (AMD EPYC).", "the guest's own crystal, relaxed in PBEsol, in our DFT code (1 atoms): 7 s on 8 vCPUs (AMD EPYC)."]}